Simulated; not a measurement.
{"material": "amorphous SiO₂/largely crystalline HfO₂ with an oxide layer of 50% La and 50% Nb, at 10.9×10¹⁴ cations/cm²", "family": "thinner and thicker dipole layers between amorphous silica and largely crystalline hafnia", "design": {"dopant": "La", "codopant": "Nb", "share": 50, "cations": 12}, "added_cations_1e14_per_cm2": {"La": 5.44, "Nb": 5.44}, "method": "Learned potentials made this structure. NEP89 quenched the two films, and PET-MAD relaxed them, and then, with every mass set to 25 u, melted the middle of the stack at 5000 K, held it at 3200 K for 4.5 ps, cooled it to 1400 K in 9 ps and then to 100 K, and relaxed it. r²SCAN at 500 eV (PAW, Γ point, dipole correction) then relaxed it for up to 12 steps, towards 0.12 eV/Å. Atoms tagged 0 stayed where the potentials put them, and those tagged 2 moved as one body. The undoped stacks' and crystalline oxides' values were calculated beforehand in the DFT code, with the same PAW files. A threshold shift is the vacuum step of a blank, which is the same stack with a layer of HfO₂, less this stack's. The blank's layer has as many cations as this one. What HSE06 adds to the blank is taken from a blank with eight. No cell was tested for whether bonds still join the silica to the hafnia.", "check_against_measurements": "At this dose the method failed its check. With La, Al and Y, mean shifts from the blank were 0.37 V off, where predicting no shift gives 0.29, though the three came out in the measured order. From the stack with no layer, which wasn't the check's zero, they were 0.20 V off. The measured values were interpolated or scaled from other doses, and the other elements and quantities are unchecked at this one. Measured with La alone, in other stacks: −55 mV for each 10¹⁴/cm² (Suarez-Segovia et al., IEEE Electron Device Letters), and −0.35 V from a cap of unknown dose (Sato et al., VLSI Symposium 2008). No measured shift was compared for Nb.", "limits": "There is no silicon channel, gate metal or fixed charge, and the layer was put at the interface by hand. The potentials have no explicit long-range electrostatics. PET-MAD's energies favour large dipoles more than r²SCAN's do, so it probably exaggerates differences between layers. The slab's free faces can set its gap. The melt's height is fixed by an assumed volume for each oxide, which the added thickness mostly repeats.", "note": "This is one small glass. Its step scatters from glass to glass by 0.6 to 1.2 V, depending on the layer, so only the mean of many is a prediction. A state's shares are as the DFT code divides it among the atoms, and another division would give other shares.", "zero_of_the_shifts": "The blank only adds HfO₂ to HfO₂, which should shift nothing, yet its vacuum step lies 0.41 ± 0.05 V from that of the stack with no layer, for an unknown cause. So the zero of these shifts is unsure by about that much, and those from the blank were mostly more negative than the measured ones.", "threshold_shift_of_all_cells_V": {"mean": -0.447, "standard_error": 0.075, "cells": 128, "mean_from_the_stack_with_no_layer": -0.037}, "r2SCAN": {"vacuum_step_hafnia_less_silica_eV": -2.41, "slab_gap_eV": 3.774, "highest_filled_state_shares": {"O": 0.95, "Si": 0.02, "Hf": 0.0, "La": 0.02, "Nb": 0.0}, "lowest_empty_state_shares": {"O": 0.33, "Si": 0.0, "Hf": 0.11, "La": 0.06, "Nb": 0.5}, "threshold_shift_V": 0.428, "largest_force_left_eV_per_angstrom": 0.1, "dopants": {"La": {"effective_coordination_number": 5.75, "oxygen_bond_angstrom": 2.446, "share_of_its_oxygens_on_Si": 0.15, "share_of_its_oxygens_on_Hf": 0.33}, "Nb": {"effective_coordination_number": 4.11, "oxygen_bond_angstrom": 1.884, "share_of_its_oxygens_on_Si": 0.2, "share_of_its_oxygens_on_Hf": 0.24}}, "Si_O_Si_bridges": 44, "oxygens_on_one_Si": 8, "O_O_bonds": 0}, "structure_from_the_learned_potentials": {"cell_angstrom": [10.5, 10.5, 31.0], "elements": "O O O O Si O Si O O O O O Si O O Si Si Si O Si Si O O O Si O Si O O Si O O O Si O O O O O Si Si O O Si O O O O O Si Si O O O O O O Si Si O Si O O O Si Si O O Si O O Si O O Hf Hf O O O O O O O O O Hf Hf O Hf O Hf Hf Hf Hf O O Hf O Hf O O O O O O O O Hf Hf O Hf Hf Hf O O O Hf O O O O O O Hf O Hf O O O O O O Hf Hf O O O Hf O O O O Hf Hf O La O O Nb O O O O O O La La Nb O O O O O O Nb La O O Nb Nb O O O O Nb O O La La O", "tags": "101100001101111010111001000011101101111100010001011101000000111001010010112112121122211212111222212212111212222211222221211211111212212111122212111111111111111111111111111111111111", "positions_angstrom": [[3.659, 8.48, 10.114], [8.443, 6.073, 7.695], [8.497, 5.198, 18.455], [4.872, 10.322, 11.604], [9.724, 2.888, 8.176], [2.887, 0.908, 7.881], [4.263, 3.494, 6.848], [10.034, 6.24, 5.685], [0.63, 9.237, 10.059], [1.685, 2.588, 12.835], [4.219, 4.968, 6.182], [6.422, 5.57, 15.191], [3.542, 1.806, 9.1], [4.73, 6.088, 10.466], [10.091, 6.458, 10.085], [7.697, 0.242, 5.706], [2.121, 3.148, 11.398], [8.454, 5.959, 6.062], [7.28, 1.093, 11.086], [0.856, 5.811, 10.937], [4.771, 4.919, 11.601], [3.634, 6.554, 8.043], [2.22, 6.694, 5.879], [2.454, 1.966, 10.292], [1.938, 1.7, 6.794], [7.77, 4.581, 5.471], [6.352, 8.117, 5.965], [4.83, 7.526, 5.821], [7.87, 5.234, 10.156], [5.943, 0.371, 10.494], [8.674, 3.146, 11.624], [3.028, 2.708, 6.092], [8.901, 8.802, 8.848], [9.072, 5.616, 9.139], [8.655, 2.882, 6.989], [9.102, 1.915, 9.31], [2.115, 10.039, 11.856], [7.611, 0.073, 13.709], [3.51, 3.966, 11.444], [8.791, 1.709, 10.88], [7.491, 9.409, 8.349], [9.236, 10.458, 5.262], [0.541, 7.594, 7.78], [0.499, 9.976, 11.504], [6.641, 9.567, 5.233], [3.904, 3.24, 8.441], [10.012, 4.357, 8.811], [6.572, 9.672, 9.636], [6.643, 8.289, 7.548], [3.567, 6.89, 9.651], [7.662, 4.416, 11.542], [2.907, 4.664, 15.199], [7.672, 0.173, 7.34], [7.456, 7.683, 13.67], [0.144, 10.117, 7.547], [0.609, 8.67, 5.378], [5.844, 3.1, 6.677], [0.024, 8.908, 8.628], [0.727, 7.261, 6.179], [7.322, 1.73, 5.154], [7.63, 6.137, 14.244], [0.994, 4.18, 10.858], [2.146, 6.412, 10.185], [1.306, 0.767, 5.622], [0.179, 10.134, 5.917], [3.578, 9.303, 11.524], [0.671, 2.4, 7.595], [7.913, 5.239, 12.919], [3.73, 6.478, 6.446], [7.495, 7.1, 5.42], [4.998, 1.26, 9.54], [7.357, 3.101, 6.06], [7.509, 5.448, 21.841], [2.296, 8.737, 21.956], [7.451, 7.118, 25.418], [1.206, 3.801, 21.714], [10.204, 7.169, 20.132], [8.599, 1.868, 25.846], [0.371, 3.8, 16.2], [8.925, 3.619, 24.033], [10.489, 3.728, 20.057], [10.263, 8.845, 22.165], [3.348, 5.364, 25.844], [0.951, 3.615, 23.84], [0.912, 8.867, 25.799], [1.201, 10.456, 21.75], [9.406, 1.849, 20.295], [8.6, 8.866, 25.846], [8.936, 5.426, 20.387], [6.199, 3.62, 23.834], [3.749, 8.861, 20.489], [6.307, 3.726, 21.682], [1.08, 7.113, 21.652], [7.451, 3.618, 25.42], [3.354, 8.872, 25.842], [6.158, 8.869, 25.787], [4.79, 8.87, 24.313], [0.154, 1.903, 22.049], [10.042, 8.868, 24.324], [3.353, 1.868, 25.842], [2.788, 3.404, 20.569], [3.67, 3.618, 24.025], [3.53, 8.753, 18.415], [0.24, 0.78, 15.958], [2.415, 7.132, 19.998], [3.675, 7.119, 24.033], [4.985, 5.296, 22.155], [4.79, 1.87, 24.313], [7.454, 0.117, 25.419], [0.909, 1.87, 25.801], [10.042, 1.869, 24.325], [2.204, 3.617, 25.423], [6.283, 0.028, 21.7], [3.609, 7.65, 16.211], [8.923, 7.121, 24.028], [6.154, 5.369, 25.79], [2.204, 7.118, 25.424], [6.201, 7.117, 23.832], [0.953, 7.121, 23.839], [6.442, 7.732, 17.54], [3.674, 0.121, 24.026], [2.31, 5.499, 21.912], [5.235, 10.259, 20.051], [2.208, 0.118, 25.425], [5.183, 0.264, 17.37], [6.424, 7.172, 21.688], [5.331, 3.515, 16.401], [7.538, 8.881, 21.944], [5.42, 1.888, 22.066], [0.906, 5.372, 25.791], [8.039, 3.27, 20.755], [8.596, 5.371, 25.843], [4.787, 5.368, 24.315], [3.762, 5.334, 20.398], [6.158, 1.871, 25.786], [5.004, 8.891, 22.216], [10.283, 5.365, 22.122], [2.468, 6.944, 17.91], [9.786, 1.926, 18.315], [8.926, 0.118, 24.034], [0.952, 0.117, 23.844], [6.201, 0.117, 23.833], [8.962, 8.971, 20.465], [10.038, 5.371, 24.319], [3.821, 8.342, 12.814], [6.181, 5.19, 17.746], [8.966, 6.255, 15.172], [0.795, 7.158, 16.878], [0.76, 3.511, 17.956], [2.221, 2.41, 17.75], [10.449, 0.004, 20.246], [3.197, 0.11, 14.868], [4.794, 5.464, 13.129], [5.354, 9.181, 15.284], [8.986, 9.484, 18.38], [5.797, 1.036, 15.182], [9.082, 7.312, 17.38], [5.073, 8.889, 17.126], [1.581, 8.213, 14.501], [10.123, 9.177, 12.646], [7.951, 0.494, 20.651], [4.524, 2.704, 14.038], [6.107, 3.994, 11.458], [10.079, 0.84, 11.407], [3.265, 8.785, 14.578], [1.944, 2.138, 14.972], [7.833, 1.218, 16.374], [1.452, 5.135, 18.419], [4.664, 4.372, 14.761], [8.631, 9.151, 13.888], [9.028, 9.204, 15.71], [5.357, 3.956, 19.898], [3.974, 5.639, 18.328], [7.775, 7.244, 20.077], [9.305, 0.419, 17.002], [4.957, 7.125, 20.347], [2.741, 0.32, 20.555], [4.046, 1.75, 19.212], [0.81, 5.958, 14.658], [0.743, 6.215, 12.474]]}, "structure_after_r2SCAN": {"cell_angstrom": [10.5, 10.5, 31.0], "elements": "O O O O Si O Si O O O O O Si O O Si Si Si O Si Si O O O Si O Si O O Si O O O Si O O O O O Si Si O O Si O O O O O Si Si O O O O O O Si Si O Si O O O Si Si O O Si O O Si O O Hf Hf O O O O O O O O O Hf Hf O Hf O Hf Hf Hf Hf O O Hf O Hf O O O O O O O O Hf Hf O Hf Hf Hf O O O Hf O O O O O O Hf O Hf O O O O O O Hf Hf O O O Hf O O O O Hf Hf O La O O Nb O O O O O O La La Nb O O O O O O Nb La O O Nb Nb O O O O Nb O O La La O", "tags": "101100001101111010111001000011101101111100010001011101000000111001010010112112121122211212111222212212111212222211222221211211111212212111122212111111111111111111111111111111111111", "positions_angstrom": [[3.766, 8.503, 10.04], [8.443, 6.073, 7.695], [9.122, 5.132, 18.386], [4.924, 10.38, 11.581], [9.724, 2.888, 8.176], [2.887, 0.908, 7.881], [4.263, 3.494, 6.848], [10.034, 6.24, 5.685], [0.698, 9.217, 10.03], [1.774, 2.65, 12.805], [4.219, 4.968, 6.182], [6.694, 5.552, 15.123], [3.577, 1.795, 9.08], [4.8, 6.082, 10.44], [10.142, 6.458, 10.072], [7.697, 0.242, 5.706], [2.205, 3.175, 11.354], [8.454, 5.959, 6.062], [7.334, 1.095, 11.055], [0.914, 5.817, 10.915], [4.871, 4.918, 11.578], [3.634, 6.554, 8.043], [2.22, 6.694, 5.879], [2.518, 1.953, 10.296], [1.938, 1.7, 6.794], [7.77, 4.581, 5.471], [6.352, 8.117, 5.965], [4.83, 7.526, 5.821], [7.918, 5.24, 10.16], [5.989, 0.398, 10.463], [8.764, 3.105, 11.598], [3.028, 2.708, 6.092], [8.905, 8.813, 8.868], [9.1, 5.631, 9.13], [8.655, 2.882, 6.989], [9.148, 1.879, 9.293], [2.235, 10.03, 11.804], [7.928, 0.069, 13.62], [3.602, 3.971, 11.439], [8.859, 1.668, 10.86], [7.491, 9.409, 8.349], [9.236, 10.458, 5.262], [0.541, 7.594, 7.78], [0.622, 9.962, 11.464], [6.641, 9.567, 5.233], [3.904, 3.24, 8.441], [10.012, 4.357, 8.811], [6.585, 9.666, 9.639], [6.643, 8.289, 7.548], [3.628, 6.9, 9.642], [7.762, 4.38, 11.522], [3.282, 4.626, 15.296], [7.672, 0.173, 7.34], [7.74, 7.625, 13.613], [0.144, 10.117, 7.547], [0.609, 8.67, 5.378], [5.844, 3.1, 6.677], [0.024, 8.908, 8.628], [0.727, 7.261, 6.179], [7.322, 1.73, 5.154], [7.934, 6.101, 14.202], [1.095, 4.195, 10.773], [2.21, 6.484, 10.236], [1.306, 0.767, 5.622], [0.179, 10.134, 5.917], [3.691, 9.302, 11.459], [0.671, 2.4, 7.595], [8.089, 5.158, 12.901], [3.73, 6.478, 6.446], [7.495, 7.1, 5.42], [5.048, 1.27, 9.489], [7.357, 3.101, 6.06], [8.212, 5.434, 21.713], [3.02, 8.707, 21.803], [8.228, 7.101, 25.294], [1.922, 3.771, 21.584], [10.888, 7.14, 20.031], [9.376, 1.851, 25.722], [0.813, 3.726, 16.122], [9.702, 3.602, 23.909], [11.178, 3.681, 19.947], [11.001, 8.831, 22.055], [4.125, 5.347, 25.72], [1.728, 3.598, 23.716], [1.689, 8.85, 25.675], [1.928, 10.433, 21.615], [10.099, 1.812, 20.208], [9.377, 8.849, 25.722], [9.633, 5.398, 20.278], [6.976, 3.603, 23.71], [4.455, 8.823, 20.333], [7.01, 3.697, 21.548], [1.799, 7.083, 21.516], [8.228, 3.601, 25.296], [4.131, 8.854, 25.718], [6.935, 8.852, 25.663], [5.567, 8.853, 24.189], [0.895, 1.875, 21.949], [10.819, 8.851, 24.2], [4.13, 1.851, 25.718], [3.495, 3.369, 20.446], [4.447, 3.601, 23.901], [4.14, 8.672, 18.287], [0.652, 0.712, 15.821], [3.088, 7.062, 19.871], [4.452, 7.102, 23.909], [5.709, 5.28, 22.034], [5.567, 1.853, 24.189], [8.231, 0.1, 25.295], [1.686, 1.852, 25.677], [10.819, 1.852, 24.201], [2.981, 3.6, 25.299], [6.971, 0.01, 21.564], [4.126, 7.565, 16.094], [9.7, 7.104, 23.904], [6.93, 5.352, 25.666], [2.981, 7.101, 25.3], [6.978, 7.1, 23.708], [1.73, 7.104, 23.715], [7.004, 7.642, 17.344], [4.45, 0.104, 23.902], [3.028, 5.465, 21.79], [5.931, 10.234, 19.917], [2.985, 0.101, 25.301], [5.7, 0.176, 17.234], [7.131, 7.155, 21.545], [5.813, 3.371, 16.298], [8.244, 8.862, 21.838], [6.133, 1.865, 21.975], [1.683, 5.355, 25.667], [8.749, 3.233, 20.695], [9.373, 5.354, 25.719], [5.564, 5.351, 24.191], [4.463, 5.3, 20.269], [6.935, 1.854, 25.662], [5.722, 8.868, 22.088], [11.012, 5.336, 22.007], [3.05, 6.836, 17.784], [10.332, 1.889, 18.226], [9.703, 0.101, 23.91], [1.729, 0.1, 23.72], [6.978, 0.1, 23.709], [9.663, 8.958, 20.379], [10.815, 5.354, 24.195], [4.022, 8.292, 12.687], [6.806, 5.053, 17.576], [9.27, 6.172, 15.137], [1.308, 7.048, 16.855], [1.32, 3.443, 17.843], [2.752, 2.301, 17.603], [11.164, -0.018, 20.127], [3.602, 0.047, 14.808], [4.92, 5.453, 13.114], [5.801, 9.133, 15.108], [9.574, 9.492, 18.324], [6.193, 1.046, 15.072], [9.594, 7.319, 17.337], [5.618, 8.792, 16.943], [1.983, 8.146, 14.517], [10.356, 9.122, 12.645], [8.66, 0.472, 20.583], [4.798, 2.681, 13.97], [6.198, 3.977, 11.455], [10.141, 0.784, 11.383], [3.661, 8.723, 14.502], [2.33, 2.06, 14.848], [8.277, 1.227, 16.308], [2.117, 5.023, 18.294], [4.994, 4.336, 14.731], [8.883, 9.106, 13.857], [9.357, 9.194, 15.665], [6.064, 3.912, 19.765], [4.631, 5.591, 18.216], [8.467, 7.242, 19.946], [9.748, 0.406, 16.903], [5.65, 7.098, 20.218], [3.447, 0.293, 20.41], [4.671, 1.706, 19.002], [1.175, 5.868, 14.619], [0.787, 6.154, 12.47]]}, "run_times": ["melt and quench of 2 cells with the learned potential PET-MAD, 64 runs (180 atoms): 2,250 to 5,180 s each on 4 vCPUs (AMD EPYC, Intel Xeon).", "r²SCAN relaxation, 128 runs (180 atoms): 137 to 967 s each on 16 vCPUs (AMD EPYC, Intel Xeon).", "HSE06 single point, 4 runs (180 atoms): 591 to 1,078 s each on 16 vCPUs (AMD EPYC, Intel Xeon)."]}